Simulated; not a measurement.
{"formula": "KTl2BS3", "space_group": "P2_1/m", "property": "spin–orbit splittings at the band edges", "method": {"name": "r²SCAN with spin–orbit coupling", "program": "dft", "known_error": "In our tests on 11 semiconductors with no atom heavier than tellurium, r²SCAN's split-off energies were typically 5% under the measured ones (in Carrier and Wei, arXiv:cond-mat/0403409), while its gaps are usually too narrow, and its spin splittings have had only one test against measurement (Sakano et al., arXiv:1205.3005)."}, "notes": ["The bands, and so the gap, were made self-consistent with spin–orbit coupling, with no atom moved.", "The crystal has an inversion, which with time reversal keeps every level twofold, so no band's spins are split.", "Coordinates of k are in the reciprocal axes of the conventional cell.", "The remaining notes are on the crystal's structure and ground state.", "The gap in r²SCAN+rVV10 is typically 20 to 30% too narrow, by our tests.", "With spin–orbit coupling a gap in r²SCAN+rVV10 is usually too narrow, so it needn't be nearer the real one than the gap without."], "values": {"r²SCAN_gap_without_the_coupling_eV": 1.65, "r²SCAN_gap_with_the_coupling_eV": 1.39, "valence_top_at": "zone-boundary point k = (0, 0, 0.5)", "conduction_bottom_at": "zone-boundary point k = (0, 0, 0.5)", "valence_spin_splitting_meV": 0, "valence_spin_splitting_coefficient_α_eV_Å": 0, "conduction_spin_splitting_meV": 0, "conduction_spin_splitting_coefficient_α_eV_Å": 0}, "structure": {"cell": {"a": 5.5, "b": 9.562, "c": 6.628, "beta": 96.9}, "sites": [["K", "2e", 0.2031, 0.25, 0.0495], ["Tl", "4f", 0.257, 0.5494, 0.6594], ["B", "2e", 0.6038, 0.25, 0.7395], ["S", "2e", 0.3298, 0.25, 0.5512], ["S", "4f", 0.2678, 0.5844, 0.1661]], "relaxed_in": "r²SCAN+rVV10", "starting_structure": "a calculated one, made by putting other elements into a structure from the Materials Project or the Crystallography Open Database and relaxing it with the learned potential PET-OMat"}, "ground_state": {"method": "r²SCAN+rVV10", "program": "dft", "energy_above_hull_meV_per_atom": 5, "magnetic_order": "none"}, "notes_on_the_results": {"notes": ["Without the coupling, neither edge is a threefold level that lies clear of the other bands, so no split-off energy is given."]}, "run_times": {"this_property": ["r²SCAN single point (14 atoms, 36 k-points): 7 s on 4 vCPUs (Intel Xeon 6975P-C).", "r²SCAN single point (14 atoms, 120 k-points): 7 s on 16 vCPUs (AMD EPYC).", "r²SCAN single point with band energies, 2 runs (14 atoms, 36 k-points): 8 s (bands at 32 k-points) and 20 s (bands at 95 k-points) on 4 vCPUs (Intel Xeon 6975P-C).", "r²SCAN+SOC single point with band energies (14 atoms, 36 k-points, with a search for the band edges over many further k-points): 15 s on 16 vCPUs (Intel Xeon).", "Together these used 8.2 vCPU-minutes."]}}